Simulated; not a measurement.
{"formula": "Tl2AgNp2Se6", "space_group": "P-1", "property": "Bader charges", "method": {"name": "r²SCAN+rVV10, with Bader's analysis of the density", "program": "our DFT code", "known_error": "In our tests on over 100 crystals, our DFT code's and VASP's mean charges of an element differed by 0.01 e in the median, and by about 0.3 e at most, in perchlorates, where our DFT code's match a calculation with all the electrons."}, "notes": ["Sites are numbered by element in the order of the structure's list, and are given only where an element's atoms differ by 0.05 e or more.", "A Bader charge is not an oxidation state: in a salt it's usually smaller, and in an alloy it also counts how the atoms share the space.", "Our own script averages the atoms' charges, and gives any maximum of the density on a bond between two like atoms of a non-metal or metalloid to those atoms.", "Electrons between the atoms, as in an electride, count as an atom's unless the density has a maximum there.", "The values leave out spin–orbit coupling.", "The remaining notes are on the crystal's structure and ground state.", "A partly filled 5f shell has several states in r²SCAN, and a calculation can end in one that is up to 0.1 eV per atom above the lowest, with another gap and another ranking of the magnetic orders. An order of the 5f electrons can distort a crystal far more here than it really does: in our tests it strained a cubic one by 3.5%.", "The ground state's moments on neptunium are the spins alone, without the orbital moments that spin–orbit coupling brings. The real moments on neptunium, and their order, may be quite different, or they may vanish.", "r²SCAN+rVV10 can give a metal moments that are too large, or that the real one lacks, and can choose the wrong order."], "caution": "The crystal's structure or ground state is in some doubt; see the notes after the results.", "values": {"mean_charges_e": {"Tl": 0.59, "Ag": 0.44, "Np": 1.88, "Se": -0.9}, "charges_of_unlike_sites_e": {"Se1": -0.87, "Se2": -0.88, "Se3": -0.94}, "mean_basin_volumes_Å3": {"Tl": 30.9, "Ag": 19.9, "Np": 20.2, "Se": 33.2}}, "structure": {"cell": {"a": 6.965, "b": 6.995, "c": 7.977, "alpha": 73.21, "beta": 80.91, "gamma": 62}, "sites": [["Tl", "2i", 0.3275, 0.8373, 0.4964], ["Ag", "1a", 0, 0, 0], ["Np", "2i", 0.3342, 0.332, 0.001], ["Se", "2i", 0.0105, 0.7348, 0.8048], ["Se", "2i", 0.3379, 0.0646, 0.7948], ["Se", "2i", 0.3568, 0.564, 0.2251]], "relaxed_in": "r²SCAN+rVV10", "starting_structure": "a calculated one from the Alexandria database"}, "ground_state": {"method": "r²SCAN+rVV10", "program": "our DFT code", "energy_above_hull_meV_per_atom": 94, "magnetic_order": "antiferromagnetic"}, "notes_on_the_results": {"notes": ["The basins leave out 2% of the cell, where the density is under 0.001 electrons per bohr³.", "The remaining notes are on the crystal's structure and ground state.", "The crystal's relaxation began in space group C2/m with 11 atoms in the primitive cell, and didn't keep that symmetry.", "The pattern of the opposed spins is in doubt, since the order that was lowest in rougher runs seems to lack a change of structure by which the ground state gained.", "Against the structure on which the magnetic orders were first compared, the lowest one's relaxation strains the crystal by up to 3.0% and shifts atoms by up to 0.15 Å.", "The ground state's Fermi level lies about 0.2 eV below a gap of about 0.8 eV, with 1 hole between them for every 11 atoms. r²SCAN puts the filled 5f levels of neptunium too high and the empty ones too low, which can close a gap."]}, "run_times": {"this_property": ["Our DFT code, r²SCAN+rVV10 single point with Bader charges (22 atoms, 160 k-points, spin-polarised): 45 min on 16 vCPUs (Intel Xeon)."]}}